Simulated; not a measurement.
{"molecule": "AsOCl3", "what": "The cross section and rate for the ionisation of trichlorooxoarsenic by electrons, with its polarisability, in the gas", "formula": "AsCl3O", "about": "Each species is calculated as one molecule in vacuum, in its lowest form found. Molecules are chosen to fill series, and some have never been made.", "series": ["The ions of MOCl3, in the gas", "The ions of As(O)X3, in the gas", "The ions of AsOClₙ, in the gas"], "method": {"structure": "The lowest form found of the neutral, a singlet, from starts that the learned potential OrbMol-v2 proposed. It was relaxed in ωB97X-D3(BJ), in PySCF.", "cross_section": "The binary-encounter-Bethe (BEB) model of Kim and Rudd (Phys. Rev. A 50, 3954), a formula with no fitted constant, on the binding and kinetic energies of Hartree–Fock orbitals from PySCF 2.15.1. Those are in def2-TZVP. The level with the largest share (92%) of the orbital that ωB97X-D3(BJ)'s ion lacks is moved to ωB97M-V's vertical ionisation energy, as is any that lies above that, and the others keep Hartree–Fock's energies, which are often too deep. The rates depend strongly on those levels, so they're rougher than the peak. It's the total over all the ions that a collision gives, but leaves out excitation followed by autoionisation. Orbitals of like energies are listed together. Atoms beyond Ne have that basis uncontracted, and SBKJC core potentials, after Huo and Kim (Chem. Phys. Lett. 319, 576). Ionisation from those cores is left out.", "on_G₀W₀'s_levels": "The same sum, on ωB97X-D3(BJ)'s orbitals in that basis, with their binding energies from PySCF's G₀W₀ (density-fitted, by analytic continuation), and with no level moved. Each estimates a band of the photoelectron spectrum, without spin–orbit coupling, though beyond about 20 eV a real band often breaks up into satellites. Levels that DFT puts deeper than 40 eV only keep DFT's energies, and are marked so. A level's make-up is Löwdin's, in the free atoms' orbitals.", "dipole_and_polarisability": "ωB97M-V without its VV10 term, in PySCF, with all electrons in x2c-TZVPPall and diffuse functions. The polarisability is the electronic part alone, from the dipole in small static fields."}, "checks_against_measurements": ["On 13 measured peak cross sections of main-group molecules (etchants, CO2 and halides of Si, Ga, Ge and Sn), BEB on Hartree–Fock's levels is off by a mean of 1.54 Å² (20.6%), and it misses the limits that were set beforehand (20% in values, 50% in their differences, and 85% of those with the right sign). Its mean signed error is -9.8%, and its largest is 3.71 Å². Its differences between related molecules are 38% off, and 10 of the 11 that are clearly not zero have the right sign. On those 13, BEB on G₀W₀'s levels is off by 22.7%, and misses the limits too. On 7 more (alcohols, oxides of nitrogen and C2H2), which are too few to judge, the two are off by 12.5% and 20.6%, or 16.1% and 19.5% with a rough value for SiMe4.", "The rates, and the cross sections away from the peak, aren't checked.", "On 240 measured photoelectron bands up to 20 eV, of 50 small closed-shell molecules with no metal (matched in order), G₀W₀ is off by a mean of 0.24 eV (1.6%) and at most 1.0 eV, which passes the limit of 3% that was set beforehand. On 58 measured first bands of closed shells, many with heavy atoms, G₀W₀ is off by a mean of 0.15 eV (1.3%) and at most 0.5 eV, which passes the limit of 3% that was set beforehand. Radicals' aren't checked.", "On 16 measured polarisabilities (of hydrides, halides, three metallocenes and OsO4), ωB97M-V is off by a mean of 0.31 Å³ (3.6%), which passes the limit of 6% that was set beforehand, as do its trends. It had no case like this one, so this counts as unchecked."], "vertical_ionisation_energy_eV": {"ωB97M-V": 11.29, "PBE0-D3(BJ)": 11.19, "r²SCAN-D4": 11.11, "B2GP-PLYP-D3(BJ)": 11.45, "CCSD(T)": 11.47}, "Hartree–Fock_orbitals_[binding_eV,kinetic_eV,electrons]": [[13.1, 49.8, 4, "moved to the ionisation energy"], [13.7, 26.4, 6], [14.1, 34.4, 2], [14.7, 24.2, 4], [16.3, 36.6, 2], [17.2, 23.7, 4], [22.0, 25.0, 2], [31.0, 14.9, 4], [32.3, 20.6, 2], [35.9, 60.6, 2], [559.5, 794.7, 2]], "BEB_cross_section_Å²": {"12 eV": 0.104, "15 eV": 0.924, "20 eV": 3.77, "30 eV": 8.03, "50 eV": 11.8, "70 eV": 12.7, "100 eV": 12.4, "200 eV": 9.93, "500 eV": 5.83, "1000 eV": 3.53}, "its_peak": {"eV": 78, "Å²": 12.7}, "BEB_rate_coefficient_for_Maxwellian_electrons_m³_per_s": {"kT = 2 eV": {"value": 1.4e-16, "with_the_methods'_highest_and_lowest_ionisation_energies": [1.3e-16, 1.5e-16]}, "kT = 3 eV": {"value": 1.5e-15, "with_the_methods'_highest_and_lowest_ionisation_energies": [1.5e-15, 1.6e-15]}, "kT = 5 eV": {"value": 1.3e-14, "with_the_methods'_highest_and_lowest_ionisation_energies": [1.2e-14, 1.3e-14]}, "kT = 10 eV": {"value": 7.7e-14, "with_the_methods'_highest_and_lowest_ionisation_energies": [7.7e-14, 7.8e-14]}}, "on_G₀W₀'s_levels": {"G₀W₀_levels_[binding_eV,kinetic_eV,electrons,make-up]": [[11.6, 53.0, 4, "74% O 2p, 23% Cl 3p"], [12.6, 25.5, 2, "100% Cl 3p"], [12.9, 26.5, 4, "94% Cl 3p"], [13.1, 36.3, 2, "68% Cl 3p, 29% O 2p"], [13.6, 23.3, 4, "96% Cl 3p"], [15.0, 38.1, 2, "41% Cl 3p, 34% O 2p"], [16.0, 22.6, 4, "60% Cl 3p, 24% As 4p"], [20.1, 25.9, 2, "33% Cl 3p, 26% Cl 3s"], [26.4, 15.0, 4, "87% Cl 3s"], [27.6, 28.6, 2, "58% Cl 3s"], [30.4, 51.7, 2, "53% O 2s, 25% As 4s"], [523.1, 793.9, 2, "100% O 1s", "DFT's"]], "BEB_cross_section_Å²": {"12 eV": 0.0453, "15 eV": 1.31, "20 eV": 4.61, "30 eV": 9.31, "50 eV": 13.3, "70 eV": 14.1, "100 eV": 13.7, "200 eV": 10.8, "500 eV": 6.32, "1000 eV": 3.81}, "its_peak": {"eV": 74, "Å²": 14.1}, "BEB_rate_coefficient_for_Maxwellian_electrons_m³_per_s": {"kT = 2 eV": 1.7e-16, "kT = 3 eV": 1.9e-15, "kT = 5 eV": 1.5e-14, "kT = 10 eV": 9.1e-14}, "agreement": "Its first level, at 11.65 eV, is 3% above ωB97M-V's vertical ionisation energy. Its peak is 11% above that on Hartree–Fock's levels, and its rate at kT = 3 eV is 24% above theirs."}, "in_ωB97M-V": {"dipole_moment_D": 2.61, "mean_polarisability_Å³": 11.3}, "atoms_in_ωB97X-D3(BJ)_Å": "As 0.000 0.000 0.000; O -0.236 -1.126 -1.107; Cl -1.736 1.015 0.647; Cl 0.861 -0.669 1.810; Cl 1.280 1.586 -0.556", "run_times": ["ωB97X-D3(BJ) relaxations of a neutral species, with its vibrations, and its single points in four functionals and with spin–orbit coupling, and its ions at that structure, its Hartree–Fock orbitals and its dipole in small fields, in PySCF (5 atoms): 378 s on 4 vCPUs (AMD EPYC).", "ωB97X-D3(BJ) single points of a neutral and its cation, with the neutral's Hartree–Fock orbitals and G0W0 levels, in PySCF (5 atoms): 76 s on 4 vCPUs (AMD EPYC)."]}